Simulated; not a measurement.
{"formula": "Sr2Rh3PdBi4", "space_group": "P-4m2", "property": "orbital make-up of the electronic states", "method": {"name": "r²SCAN+rVV10, with Löwdin's projections of the states", "program": "our DFT code", "known_error": "In our tests on 61 crystals, our DFT code and VASP agreed within 0.05 eV on a centre and 1 point on a share nine times in ten, but another choice of orbitals often changes a share by 10 to 60% of itself, and typically moves a centre by 0.1 eV, or by 0.3 for an early metal's d and 0.7 for a metal's p."}, "notes": ["Our DFT code projects the states on free atoms' orbitals, made orthogonal by Löwdin's method, and our own script averages over energy, so counts and shares are approximate.", "A shell's centre is the mean energy of the middle 80% of its filled states, over all its element's atoms, and its marks are the means around their 10% and 90% points. Its count includes its share of the bonds, so a formally empty shell has one too.", "Energies are from the Fermi level, and states are counted down to −12 eV, or −17 for Bi 6s and Bi 6p. A shell may have gaps between its marks, so its centre is a mean and needn't be a level. Weight in a distant band can pull a mark far out, and the centre too.", "Densities of states are of both spins, and are converged to about 5%, except beside narrow peaks and in dips. Those at the Fermi level are averaged over about 0.1 eV, so beside a steep edge they take in its tail.", "The rest of the states lies in shells that aren't named, such as most elements' outer s, or in no orbital, as between the atoms. Most metals' empty p shells aren't projected on, so their neighbours' counts and shares take in part of that weight.", "The empty d shell of Sr is projected on for the shares, and not for the counts.", "The d shell of Sr is wide enough to take in part of the neighbours' states, so its weight at the Fermi level can be too high.", "These states are calculated without spin–orbit coupling, which would split Bi 6p."], "values": {"filled_shells": {"Rh 4d": {"electrons_per_atom": 8.6, "centre_eV": -2.15, "lower_mark_eV": -4.0, "upper_mark_eV": -0.8}, "Pd 4d": {"electrons_per_atom": 9.4, "centre_eV": -3.15, "lower_mark_eV": -4.4, "upper_mark_eV": -1.8}, "Bi 6s": {"electrons_per_atom": 1.7, "centre_eV": -11.43, "lower_mark_eV": -12.3, "upper_mark_eV": -6.9}, "Bi 6p": {"electrons_per_atom": 3.5, "centre_eV": -3.33, "lower_mark_eV": -5.0, "upper_mark_eV": -0.6}}, "states_at_the_fermi_level_per_eV_per_atom": 0.58, "mean_states_per_eV_per_atom_in_ranges_from_the_fermi_level": {"−1.5 to 0 eV": 0.71, "−0.3 to 0 eV": 0.67, "0 to 0.3 eV": 0.55, "0 to 1.5 eV": 0.42}, "shares_at_the_fermi_level_percent": {"Rh 4d": 39, "Bi 6p": 32, "Sr 4d": 14, "Pd 4d": 5, "Bi 6s": 4, "the rest": 6}, "states_at_the_fermi_level_per_eV_per_atom_of_its_element": {"Sr 4d": 0.4, "Rh 4d": 0.75, "Pd 4d": 0.3, "Bi 6s": 0.053, "Bi 6p": 0.47}}, "structure": {"cell": {"a": 4.79, "c": 10.507}, "sites": [["Sr", "2g", 0, 0.5, 0.2446], ["Rh", "1a", 0, 0, 0], ["Rh", "2g", 0, 0.5, 0.6228], ["Pd", "1b", 0.5, 0.5, 0], ["Bi", "1c", 0.5, 0.5, 0.5], ["Bi", "1d", 0, 0, 0.5], ["Bi", "2g", 0, 0.5, 0.8752]], "relaxed_in": "r²SCAN+rVV10", "starting_structure": "a calculated one from the Alexandria database"}, "ground_state": {"method": "r²SCAN+rVV10", "program": "our DFT code", "energy_above_hull_meV_per_atom": 32, "magnetic_order": "none"}, "repeats": [{"of": "the analysis of the shells", "report": ["Our own script projected VASP's r²SCAN+rVV10 states of our DFT code's structure on free atoms' orbitals, made orthogonal by Löwdin's method, so counts and shares are approximate.", "Filled states per atom, of the shells that this analysis covers, with their centre, and in brackets their mean energies around the 10% and the 90% mark: Rh 4d, 8.6 electrons at −2.14 eV (−3.95 to −0.76); Pd 4d, 9.4 electrons at −3.15 eV (−4.38 to −1.80); Bi 6s, 1.7 electrons at −11.45 eV (−12.30 to −6.88); Bi 6p, 3.5 electrons at −3.34 eV (−5.05 to −0.62).", "Energies are from the Fermi level, and states are counted down to −12 eV, or −17 for Bi 6s and Bi 6p. A shell may have gaps between its marks, and a little weight in a distant band can pull either one far out."]}, {"of": "the analysis of the Fermi level", "report": ["Our own script projected VASP's r²SCAN+rVV10 states of our DFT code's structure on free atoms' orbitals, made orthogonal by Löwdin's method, so counts and shares are approximate.", "States at the Fermi level, per eV and per atom of each element: Sr 4d 0.391, Rh 4d 0.724, Pd 4d 0.295, Bi 6s 0.052 and Bi 6p 0.448. So the states there are 14% Sr 4d, 39% Rh 4d, 5% Pd 4d, 4% Bi 6s, 32% Bi 6p and 6% in other orbitals. The d shell of Sr is wide enough to take in part of its neighbours' states, so its share can be too high.", "All the states, of both spins, per eV and atom: 0.562 at the Fermi level. Below it they average 0.675 over 0.3 eV and 0.710 over 1.5 eV, and above it 0.549 and 0.417.", "Within 1.5 eV of the Fermi level, and averaged over about 0.1 eV, that density is highest (0.89) at the lower end of that range. It is lowest (0.29) at +1.30 eV."]}], "notes_on_the_results": {"notes": ["Within 1.5 eV of the Fermi level the density of states, per eV and atom and averaged over about 0.1 eV, is highest (0.88) at the lower end of that range. Within 1.5 eV of the Fermi level it is lowest (0.29) at +1.30 eV."]}, "run_times": {"this_property": ["Our DFT code, r²SCAN+rVV10 single point with density of states, 2 runs (10 atoms, 256 k-points, 1,372-point k-mesh for the density of states): 41 to 46 s each on 16 vCPUs (AMD EPYC).", "Of these, the runs added for the analysis of the shells (methods run: r²SCAN+rVV10) used 11 vCPU-minutes.", "Of these, the runs added for the analysis of the Fermi level (methods run: r²SCAN+rVV10) used 12 vCPU-minutes.", "A calculation may also rest on runs that weren't added for it."]}}